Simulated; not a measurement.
{"material": "amorphous NbTaO₅ on InP", "family": "amorphous insulators on silicon, germanium and other cubic channels", "design": {"channel": "InP", "host": "Ta", "guest": "Nb", "share": 0.5, "nitrogen": 0}, "what": "band alignment of amorphous NbTaO₅ and InP(001), as the mean of 10 stacks", "method": "A stack is periodic, with two abrupt interfaces on InP(001), and has no native oxide, interlayer, hydrogen or fixed charge. Both of the channel's faces end in In. The insulator has just enough extra anions to take the electrons of the faces' cut bonds. The insulator was melted and quenched between the faces by the learned potential PET-MAD, with every mass set to 25 u, under restraints that keep the channel whole, its back bonds free of anions, the anions apart and the film unpolarised. Then r²SCAN relaxed it for up to about eight steps at one k-point, with the channel's inner planes held, and lined up the two sides by the potentials at their atoms. The insulator's edges are medians over 6 cells of the glass alone, which PET-MAD quenched and r²SCAN relaxed. They are from PBE0 with 1/ε∞ of exact exchange, in one snapshot of PET-MAD's zero-point and 300 K vibrations. The channel's edges are HSE06's at r²SCAN's lattice, with the valence edge raised as spin–orbit coupling raises r²SCAN's. The code is our DFT code, but for the channel's lattice and spin–orbit shift and the glass's ε∞, which are VASP's. The optical permittivity is from r²SCAN in VASP.", "check_against_measurements": {"summary": "This method failed its check, against internal photoemission from one group on 12 channels and photoemission from seven groups on silicon. Between channels, a change in the insulator's conduction edge over the channel's valence edge was 0.68 eV off (root mean square), where 0.5 was allowed and predicting no change gives 0.70. A change of insulator was 0.69 eV off for electrons, against 0.64, and 0.87 for holes, against 0.92. Without silica, both were about twice as far off as predicting no change. Against internal photoemission, the conduction edges of insulators other than silica lay 0.5 eV too low on silicon, on average, and 0.5 eV too high on germanium. Barriers for holes were 0.7 eV too high on average, and Al₂O₃'s and HfO₂'s on silicon 0.9 to 2.3 eV too high. Nine of the alloy channels weren't compared, SiGe among them. The channel's gap, which the barrier for electrons subtracts, is unchecked, as are the density, the permittivity and the bonds.", "properties": {}}, "caveats": ["The potential feels no long-range field, and it sets where the ions near the interface end up, and so the interface's dipole. Melting eight pairs again in r²SCAN moved their mean barriers by up to 0.7 eV, and the standard errors leave that out.", "A stack has a gap if r²SCAN gives it over 0.3 eV at its one k-point. The others are averaged in, and the mean is unsound if they are the majority.", "By our own rule, a cell is partly crystallised if its cations' strongest Bragg peak is over half a perfect crystal's. Glassy ones have 0.15 to 0.4 of it, and some lie between.", "The hybrid's gaps of these glasses can miss those of real films by about 2 eV either way. Silica's is 9.9 eV against a measured 8.9 (Afanas'ev and Stesmans, 2000)."], "percent_of_stacks_with_a_gap": 100.0, "channel_gap_ev": 1.329, "values": {"electron_barrier_ev": 1.304, "hole_barrier_ev": 2.455, "insulator_gap_ev": 5.088}, "standard_errors_of_sampling": {"electron_barrier_ev": 0.12, "hole_barrier_ev": 0.128, "insulator_gap_ev": 0.179}, "standard_deviation_between_stacks_ev": 0.26, "with_the_glass_edges_from": {"r2scan": {"electron_barrier_ev": 0.684, "hole_barrier_ev": 1.55}, "hse06": {"electron_barrier_ev": 1.03, "hole_barrier_ev": 2.237}, "dielectric_dependent_pbe0_at_rest": {"electron_barrier_ev": 1.387, "hole_barrier_ev": 2.649}}, "partly_crystallised_but_counted_with_the_rest": {"stacks": "0 of 10", "cells_of_the_glass": "0 of 6"}, "definitions": "The barrier for holes is the channel's valence edge less the insulator's, and that for electrons is the insulator's conduction edge less the channel's. By our own rule, the glass's valence edge passes over one filled level for every 20 anions, which in oxides usually puts it 0.2 to 0.7 eV under the highest, and with nitrogen can put it further. Its conduction edge passes over up to as many empty levels that are spread over fewer than ten atoms.", "run_times": ["r²SCAN and HSE06 on the channel's crystal in our DFT code (8 atoms): 28 s on 16 vCPUs (AMD EPYC).", "melt, quench and vibrations of the glass with PET-MAD, 6 runs (98 atoms): 1,525 to 1,622 s each on 4 vCPUs (AMD EPYC).", "r²SCAN relaxation of the glass in our DFT code, 6 runs (98 atoms): 204 to 607 s each on 16 vCPUs (AMD EPYC, Intel Xeon).", "levels of the glass in our DFT code, once with HSE06 and twice with dielectric-dependent PBE0, 6 runs (98 atoms): 235 to 574 s each on 16 vCPUs (AMD EPYC, Intel Xeon).", "melt and quench of the insulator on the channel with PET-MAD, 10 runs (233 atoms): 702 to 1,533 s each on 16 vCPUs (AMD EPYC, Intel Xeon).", "r²SCAN relaxation of the stack in our DFT code, 10 runs (233 atoms): 238 to 518 s each on 16 vCPUs (AMD EPYC, Intel Xeon)."]}